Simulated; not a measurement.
{"formula": "Rb3Pa2Se5Cl2", "space_group": "I4/mmm", "property": "electric field gradients and quadrupole couplings", "method": {"name": "r²SCAN+rVV10", "program": "dft", "known_error": "In our tests on 74 crystals, none a known magnet or with a U, 83 quadrupole couplings lay typically 10% from the measured ones, but small ones can be far off, and in four salts with nearly degenerate d orbitals Fe's Mössbauer splittings were mostly 1.6 to 3 times too large."}, "notes": ["The gradients are for atoms at rest. Vzz is the tensor's principal value of largest size. A coupling is the size of eQVzz/h, for the isotope's tabulated quadrupole moment Q (Stone, IAEA, INDC(NDS)-0833, 2021). A site's number counts its element's sites in the structure's order.", "Spin–orbit coupling is left out, which can move the gradients at and beside Pa. In our tests it moved some heavy elements' by next to nothing, and Bi's in Bi₂Se₃ by over half.", "The gradients are those of the magnetic state, whose order, uneven filling of the orbitals or slight distortion can give a site a gradient or an asymmetry that the structure's symmetry forbids. Where it makes a site's atoms differ, the largest is given. An NQR line leaves out the hyperfine field of that order, which would split it.", "The remaining notes are on the crystal's structure and ground state.", "Few compounds of Pa have been made, so a missing competing phase is likelier than usual.", "A partly filled 5f shell has several states in r²SCAN, and a calculation can end in one that is up to 0.1 eV per atom above the lowest, with another gap and another ranking of the magnetic orders.", "r²SCAN puts the filled 5f levels of protactinium too high and the empty ones too low, which can close a gap.", "r²SCAN+rVV10 can give a metal moments that are too large, or that the real one lacks, and can choose the wrong order."], "caution": "The crystal's structure or ground state is in some doubt; see the notes after the results.", "values": {"sites": {"Rb1": {"Vzz_1e21_V_per_m2": 0.42, "asymmetry": 0.0, "isotope": "87Rb", "quadrupole_coupling_size_MHz": 1.35, "highest_NQR_line_MHz": 0.673}, "Rb2": {"Vzz_1e21_V_per_m2": -2.32, "asymmetry": 0.0, "isotope": "87Rb", "quadrupole_coupling_size_MHz": 7.5, "highest_NQR_line_MHz": 3.75}, "Pa": {"Vzz_1e21_V_per_m2": null}, "Se1": {"Vzz_1e21_V_per_m2": -3.49, "asymmetry": 0.0}, "Se2": {"Vzz_1e21_V_per_m2": -2.52, "asymmetry": 0.08}, "Cl": {"Vzz_1e21_V_per_m2": 3.36, "asymmetry": 0.0, "Vzz_axis": "along c (towards a neighbouring Pa)", "isotope": "35Cl", "quadrupole_coupling_size_MHz": 6.64, "highest_NQR_line_MHz": 3.32}}}, "structure": {"cell": {"a": 5.52, "c": 27.386}, "sites": [["Rb", "2a", 0, 0, 0], ["Rb", "4e", 0, 0, 0.182], ["Pa", "4e", 0, 0, 0.4], ["Se", "2b", 0, 0, 0.5], ["Se", "8g", 0, 0.5, 0.1017], ["Cl", "4e", 0, 0, 0.3004]], "relaxed_in": "r²SCAN+rVV10", "starting_structure": "a calculated one from the Alexandria database"}, "ground_state": {"method": "r²SCAN+rVV10", "program": "dft", "energy_above_hull_meV_per_atom": 85, "magnetic_order": "antiferromagnetic", "kind_of_order_is_decided_in_this_method": false}, "notes_on_the_results": {"notes": ["In 10²¹ V/m², Vzz comes out as +3.16 (asymmetry 0.00) at Pa. That isn't given as a value, since the f shell may be partly filled, and this calculation can't be relied on for which of its orbitals are filled.", "By Löwdin's projections, Cl's p orbital along the axis of Vzz holds 1.78 electrons, and the two across it 1.88 each on average. These counts move charge from anions to cations, so they compare only between sites with like neighbours, and to about 0.03 electron. In our tests an imbalance of under 0.2 electron followed the gradient poorly.", "At Rb1, Rb2, Se1 and Se2, a coarser mesh of k-points may change the gradient by up to a quarter, or by 0.04 × 10²¹ V/m² where it is small.", "The remaining notes are on the crystal's structure and ground state.", "The ground state's moments on protactinium are the spins alone, without the orbital moments that spin–orbit coupling brings. The real moments on protactinium, and their order, may be quite different, or they may vanish.", "The magnetic order is undecided, since the lowest states are too close to rank with confidence.", "Spin–orbit coupling takes the ground state's density of states at the Fermi level from 0.40 to 0.50 per eV per atom."]}, "run_times": {"this_property": ["r²SCAN+rVV10 single point with electric field gradients, 2 runs (12 atoms, spin-polarised): 3.0 min (243 k-points) and 7.2 min (512 k-points) on 16 vCPUs (Intel Xeon).", "r²SCAN+rVV10 single point (12 atoms, 243 k-points, spin-polarised): 2.6 min on 16 vCPUs (Intel Xeon).", "Together these used 3.4 vCPU-hours."]}}